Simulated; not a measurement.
{"series": "added F (1/2 for each (1×1) cell), on bare B2 (110) faces of the class: metal", "what_changes": "the material, and with it the slab's cell and thickness", "about": "These values are gathered from the members' own records, and the series may have further members that aren't given here. A pair of members is compared in the methods that have both. The methods disagree on it if two put it in opposite orders, each by more than any stated margin, and it's otherwise too close to tell if one is within that margin. Signs are counted likewise. A percentage is null where the mean size is within the margin. Agreement between methods doesn't show that they're right.", "quantities": [{"quantity": "the mean energy of 1/2 F₂(g) → F(surface), in eV", "methods_and_checks": ["r²SCAN+rVV10, on the lowest structures that a search on learned potentials and DFT's relaxations found. A mean or a change counts from the starting surface. RPBE and rev-vdW-DF2 are single points on the r²SCAN+rVV10 structures and lattice, and of those only rev-vdW-DF2 has dispersion. The cell keeps the untreated lattice, so a modified layer can be strained. Energies have no zero-point, thermal or spin–orbit terms, and none is a barrier. Against measurements, r²SCAN+rVV10 overbound atoms on metals by a mean 12% of their bonds (28% for halogens), where RPBE erred by 5%, and its shifts of levels were off by 38%. Both missed our marks."], "members": [{"member": "bare NiAl(110), at 4.3 per nm²", "note": "Back bonds broken in the cell: 7. Added atoms that lie beneath a neighbour: 0. Atoms other than H, N, O, S and halogens that lie over 1.2 Å from the starting places that they best match: 1 Al (up to 2.1 Å; 1 lifted by over 1.5 Å, and at most 1.6) and 1 Ni (up to 2.5 Å). New bonds among the surface's own atoms: 4 Ni–Ni and 1 Al–Ni.", "r²SCAN+rVV10": -4.13, "RPBE": -3.59, "rev-vdW-DF2": -3.94}, {"member": "bare RuAl(110), at 4.0 per nm²", "note": "Back bonds broken in the cell: 9. Added atoms that lie beneath a neighbour: 2. Atoms other than H, N, O, S and halogens that lie over 1.2 Å from the starting places that they best match: 1 Al (up to 3.9 Å; 1 lifted by over 1.5 Å, and at most 2.5) and 1 Ru (up to 2.5 Å). New bonds among the surface's own atoms: 4 Ru–Ru. Its own record lists a doubt.", "r²SCAN+rVV10": -3.98, "RPBE": -3.43, "rev-vdW-DF2": -3.75}], "agreement": {"margin": 0.03, "all methods": {"on_each_member's_sign": {"agree": 2, "disagree": 0}, "on_each_pair's_order": {"agree": 1, "disagree": 0}}, "RPBE against r²SCAN+rVV10": {"on_each_member's_sign": {"agree": 2, "disagree": 0}, "on_each_pair's_order": {"agree": 1, "disagree": 0}, "mean_difference": 0.545, "mean_absolute_difference_as_percent_of_the_mean_size": 13.4, "mean_absolute_difference_in_changes_between_members_as_percent_of_their_mean_size": 6.7}, "rev-vdW-DF2 against r²SCAN+rVV10": {"on_each_member's_sign": {"agree": 2, "disagree": 0}, "on_each_pair's_order": {"agree": 1, "disagree": 0}, "mean_difference": 0.21, "mean_absolute_difference_as_percent_of_the_mean_size": 5.2, "mean_absolute_difference_in_changes_between_members_as_percent_of_their_mean_size": 26.7}}}, {"quantity": "the change of the work function, in eV", "methods_and_checks": ["r²SCAN+rVV10, on the lowest structures that a search on learned potentials and DFT's relaxations found. A mean or a change counts from the starting surface. RPBE and rev-vdW-DF2 are single points on the r²SCAN+rVV10 structures and lattice, and of those only rev-vdW-DF2 has dispersion. The cell keeps the untreated lattice, so a modified layer can be strained. Energies have no zero-point, thermal or spin–orbit terms, and none is a barrier. Against measurements, r²SCAN+rVV10 overbound atoms on metals by a mean 12% of their bonds (28% for halogens), where RPBE erred by 5%, and its shifts of levels were off by 38%. Both missed our marks. A rebuilt layer's shift of levels depends on the structure that its search ended in, which all the methods share. In 76 such layers a second search moved it by a mean 22% (0.24 eV) in r²SCAN+rVV10, and by up to 2 eV, with a change of sign. It moved 78 plain overlayers' shifts by a mean 4%, and seven of those by 0.05 to 0.5 eV."], "members": [{"member": "bare NiAl(110), at 4.3 per nm²", "r²SCAN+rVV10": 0.75, "RPBE": 0.75, "rev-vdW-DF2": 0.77}, {"member": "bare RuAl(110), at 4.0 per nm²", "note": "Its own record lists a doubt.", "r²SCAN+rVV10": 0.33, "RPBE": 0.36, "rev-vdW-DF2": 0.37}], "agreement": {"margin": 0.03, "all methods": {"on_each_member's_sign": {"agree": 2, "disagree": 0}, "on_each_pair's_order": {"agree": 1, "disagree": 0}}, "RPBE against r²SCAN+rVV10": {"on_each_member's_sign": {"agree": 2, "disagree": 0}, "on_each_pair's_order": {"agree": 1, "disagree": 0}, "mean_difference": 0.015, "mean_absolute_difference_as_percent_of_the_mean_size": 2.8, "mean_absolute_difference_in_changes_between_members_as_percent_of_their_mean_size": 7.1}, "rev-vdW-DF2 against r²SCAN+rVV10": {"on_each_member's_sign": {"agree": 2, "disagree": 0}, "on_each_pair's_order": {"agree": 1, "disagree": 0}, "mean_difference": 0.03, "mean_absolute_difference_as_percent_of_the_mean_size": 5.6, "mean_absolute_difference_in_changes_between_members_as_percent_of_their_mean_size": 4.8}}}]}